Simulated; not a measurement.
{"formula": "Mg2PdGa", "space_group": "P2_1/m", "property": "relaxed structure and formation energy", "method": {"name": "r²SCAN", "program": "dft", "known_error": "On alloys and other crystals with few anions or none in our tests, it missed measured formation enthalpies by 0.05 eV per atom and volumes by 1.5% on average. Its competing phases and elements may have used any of our builds. Put on one zero, their energies agreed within 0.13 meV per atom in nine of ten, but about one magnetic run in fifty ended in another state."}, "notes": ["A learned potential took the relaxation's first steps, and DFT finished it. No distortion of lower symmetry was looked for, except any that an order of spins or orbitals brings, so the crystal may be unstable against one.", "The hull is built from a list of measured and predicted phases of these elements, in the same method. Most of those were relaxed by a learned potential and then loosely by DFT, which in a few left the potential's cell as it was.", "In our tests the cohesive energies of 22 transition metals missed by 0.4 eV per atom on average, and a compound carries its elements' errors in proportion.", "The states at the Fermi level are averaged over about 0.1 eV.", "A label such as Mg1 counts that element's sites, in the structure's order.", "The formation energy is relative to hcp Mg, fcc Pd (ferromagnetic in r²SCAN, unlike the real metal; the moments lower that metal by about 10 meV per Pd atom) and α-Ga."], "structure": {"cell": {"a": 5.451, "b": 4.378, "c": 6.22, "beta": 107.67}, "sites": [["Mg", "2e", 0.1395, 0.25, 0.4117], ["Mg", "2e", 0.2174, 0.25, 0.9208], ["Pd", "2e", 0.6158, 0.25, 0.3149], ["Ga", "2e", 0.6479, 0.25, 0.7527]], "relaxed_in": "r²SCAN", "before_relaxation": {"source": "a calculated one from the Alexandria database", "space_group": "P2_1/m", "cell": {"a": 5.507, "b": 4.391, "c": 6.311, "beta": 108.47}, "sites": [["Mg", "2e", 0.1405, 0.25, 0.4111], ["Mg", "2e", 0.2166, 0.25, 0.9186], ["Pd", "2e", 0.6191, 0.25, 0.3153], ["Ga", "2e", 0.6506, 0.25, 0.7583]]}}, "values": {"formation_energy_eV_per_atom": -0.469, "energy_above_hull_meV_per_atom": 35, "cohesive_energy_eV_per_atom": 3.06, "band_gap_eV": 0.0, "states_at_fermi_level_per_eV_per_atom": 0.3, "unenhanced_sommerfeld_coefficient_mJ_per_K2_per_mol_of_atoms": 0.71, "density_g_per_cm3": 5.28, "volume_Å3_per_atom": 17.68, "magnetic_order": "none", "dimensions_of_bonding": 3, "is_polar": false, "nearest_neighbours_Å": {"Pd–Ga": 2.58, "Mg–Pd": 2.73}, "neighbours": {"Mg1": "4 Pd (1 at 2.73 and 3 at 2.84 Å), 3 Ga (2 at 2.81 and 1 at 2.93 Å) and 6 Mg at 3.05 to 3.23 Å", "Mg2": "3 Pd (1 at 2.74 and 2 at 2.93 Å), 4 Ga (1 at 2.84, 2 at 2.92 and 1 at 2.96 Å) and 4 Mg (1 at 3.06, 1 at 3.21 and 2 at 3.23 Å)", "Pd": "3 Ga (2 at 2.58 and 1 at 2.68 Å) and 7 Mg at 2.73 to 2.93 Å", "Ga": "3 Pd (2 at 2.58 and 1 at 2.68 Å) and 7 Mg at 2.81 to 2.96 Å"}, "shortest_distances_of_other_pairs_Å": {"Pd–Pd": 3.67, "Ga–Ga": 3.77}, "lowest_mixture_of_other_formulas": [{"formula": "Mg3Pd2Ga", "space_group": "Fd-3m", "share_of_atoms": 0.75, "formation_energy_eV_per_atom": -0.602, "structure_is_by_analogy": true}, {"formula": "MgGa", "space_group": "Cmcm", "share_of_atoms": 0.25, "formation_energy_eV_per_atom": -0.173, "structure_is_by_analogy": true}], "energy_above_that_mixture_meV_per_atom": 26}, "notes_on_the_results": {"notes": ["The crystal lies 35 meV per atom above another structure of this formula, one from OQMD in space group P6_3/mmc. That structure has a formation energy of −0.504 eV per atom and 17.9 Å³ per atom, and is listed with 8 atoms in its primitive cell. On its own mesh of k-points, that structure's gap is zero in r²SCAN.", "No lower state came from starting with parallel or opposed spins."]}, "run_times": {"relaxation_and_ground_state": ["The learned potential PET-MAD, first guess at the structure, which DFT may not use (8 atoms): 12 s on 4 vCPUs (Intel Xeon).", "r²SCAN single point, 7 runs (8 atoms): from 16 s (240 k-points, light settings) to 42 s (240 k-points, spin-polarised, light settings) on 4 vCPUs (Intel Xeon), summing to 2.9 min.", "r²SCAN single point, 5 runs: from 6 s (8 atoms, 648 k-points) to 15 s (16 atoms, 120 k-points, spin-polarised, light settings) on 16 vCPUs, summing to 44 s.", "r²SCAN relaxation, 2 runs (8 atoms): 11 s (648 k-points, 5 steps) and 19 s (294 k-points, 7 steps) on 16 vCPUs.", "r²SCAN single point with band energies (8 atoms, 300 k-points, bands at 434 k-points): 9 s on 16 vCPUs (AMD EPYC).", "Together these used 34 vCPU-minutes."]}}